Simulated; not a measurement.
{"formula": "Li2TaNbO6", "space_group": "P4mm", "property": "elastic stiffness", "method": {"name": "r²SCAN, from the stresses under strains of about 1% with the atoms relaxed, at 0 K", "program": "dft", "known_error": "In our tests of r²SCAN on semiconductors and insulators without moments, the bulk modulus was typically 6% from the measured one (167 crystals), and the shear modulus 4%, mostly too high (57)."}, "notes": ["The constants are the independent ones, in Voigt's notation, with x along a and y in the plane of a and b.", "The first three moduli are a polycrystal's, as Hill's means of Reuss's and Voigt's bounds, and they give the sound speeds and the Debye temperature. The hydrostatic bulk modulus is a single crystal's, in the limit of zero pressure. The minimum conductivity is Cahill's estimate of what vibrations alone would carry in the same solid fully disordered, at high temperature, and isn't the crystal's.", "An elastically stable crystal can still have unstable vibrations.", "The values leave out spin–orbit coupling.", "The remaining notes are on the crystal's structure and ground state.", "The gap in r²SCAN is typically 20 to 30% too narrow, by our tests."], "values": {"bulk_modulus_GPa": 135, "shear_modulus_GPa": 68.5, "young_modulus_GPa": 176, "poisson_ratio": 0.28, "elastically_stable": true, "elastic_constants_GPa": {"C11": 287, "C12": 85.8, "C13": 86.2, "C33": 165, "C44": 42.9, "C66": 133}, "density_g_per_cm3": 5.13, "hydrostatic_bulk_modulus_GPa": 130, "bulk_modulus_bounds_GPa": [130, 140], "shear_modulus_bounds_GPa": [61.0, 75.9], "universal_anisotropy_index": 1.3, "bulk_over_shear_modulus": 1.97, "young_moduli_along_x_y_z_GPa": [235, 235, 125], "linear_compressibilities_along_x_y_z_per_TPa": [1.69, 1.69, 4.3], "longitudinal_sound_speed_km_per_s": 6.64, "transverse_sound_speed_km_per_s": 3.65, "mean_sound_speed_km_per_s": 4.07, "debye_temperature_K": 524, "minimum_lattice_thermal_conductivity_W_per_m_K": 1.4}, "structure": {"cell": {"a": 5.526, "c": 4.07}, "sites": [["Li", "2c", 0.5, 0, 0], ["Ta", "1a", 0, 0, 0.2643], ["Nb", "1b", 0.5, 0.5, 0.2705], ["O", "1a", 0, 0, 0.7101], ["O", "1b", 0.5, 0.5, 0.7084], ["O", "4d", 0.25, 0.25, 0.1854]], "relaxed_in": "r²SCAN", "starting_structure": "a calculated one from the Alexandria database"}, "ground_state": {"method": "r²SCAN", "program": "dft", "energy_above_hull_meV_per_atom": 91, "magnetic_order": "none"}, "run_times": {"this_property": ["r²SCAN relaxation in a fixed cell for the elastic constants, 2 runs (10 atoms, 144 k-points): 12 s (7 steps) and 12 s (8 steps) on 16 vCPUs (AMD EPYC).", "r²SCAN relaxation in a fixed cell for the elastic constants, 3 runs (10 atoms, 144 k-points): from 13 s (3 steps) to 25 s (6 steps) on 4 vCPUs (AMD EPYC), summing to 60 s.", "Together these used 10 vCPU-minutes."]}}